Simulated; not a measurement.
{"formula": "TiTa2Sn", "space_group": "P4/mmm", "property": "Bader charges", "method": {"name": "r²SCAN, with Bader's analysis of the density", "program": "our DFT code", "known_error": "In our tests on over 100 crystals, our DFT code's and VASP's mean charges of an element differed by 0.01 e in the median, and by about 0.3 e at most, in perchlorates, where our DFT code's match a calculation with all the electrons."}, "notes": ["A Bader charge is not an oxidation state: in a salt it's usually smaller, and in an alloy it also counts how the atoms share the space.", "Our own script averages the atoms' charges, and gives any maximum of the density on a bond between two like atoms of a non-metal or metalloid to those atoms.", "Electrons between the atoms, as in an electride, count as an atom's unless the density has a maximum there.", "The values leave out spin–orbit coupling."], "values": {"mean_charges_e": {"Ti": 1.07, "Ta": -0.01, "Sn": -1.04}, "mean_basin_volumes_Å3": {"Ti": 11.4, "Ta": 19.3, "Sn": 23.1}}, "structure": {"cell": {"a": 4.001, "c": 4.563}, "sites": [["Ti", "1a", 0, 0, 0], ["Ta", "2e", 0, 0.5, 0.5], ["Sn", "1c", 0.5, 0.5, 0]], "relaxed_in": "r²SCAN", "starting_structure": "a calculated one from the Alexandria database"}, "ground_state": {"method": "r²SCAN", "program": "our DFT code", "energy_above_hull_meV_per_atom": 70, "magnetic_order": "none"}, "run_times": {"this_property": ["Our DFT code, r²SCAN single point with Bader charges (4 atoms, 2,880 k-points): 16 s on 4 vCPUs (Intel Xeon)."]}}